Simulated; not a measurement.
{"formula": "Cs5KI6", "space_group": "C2/m", "property": "Bader charges", "method": {"name": "r²SCAN+rVV10, with Bader's analysis of the density", "program": "our DFT code", "known_error": "In our tests on over 100 crystals, our DFT code's and VASP's mean charges of an element differed by 0.01 e in the median, and by about 0.3 e at most, in perchlorates, where our DFT code's match a calculation with all the electrons."}, "notes": ["A Bader charge is not an oxidation state: in a salt it's usually smaller, and in an alloy it also counts how the atoms share the space.", "Our own script averages the atoms' charges, and gives any maximum of the density on a bond between two like atoms of a non-metal or metalloid to those atoms.", "The values leave out spin–orbit coupling.", "The remaining notes are on the crystal's structure and ground state.", "The gap of a halide in r²SCAN+rVV10 is typically 25 to 35% too narrow, by our tests.", "With spin–orbit coupling a gap in r²SCAN+rVV10 is usually too narrow, so it needn't be nearer the real one than the gap without."], "structure": {"cell": {"a": 9.279, "b": 16.047, "c": 9.26, "beta": 109.55}, "sites": [["Cs", "2a", 0, 0, 0], ["Cs", "4g", 0, 0.3277, 0], ["Cs", "4h", 0, 0.1648, 0.5], ["K", "2d", 0, 0.5, 0.5], ["I", "4i", 0.2653, 0, 0.7452], ["I", "8j", 0.2375, 0.3412, 0.7386]], "relaxed_in": "r²SCAN+rVV10", "starting_structure": "a calculated one from the Alexandria database"}, "values": {"mean_charges_e": {"Cs": 0.81, "K": 0.85, "I": -0.82}, "mean_basin_volumes_Å3": {"Cs": 42.1, "K": 24.7, "I": 64.2}}, "ground_state": {"method": "r²SCAN+rVV10", "program": "our DFT code", "energy_above_hull_meV_per_atom": 41, "magnetic_order": "none"}, "notes_on_the_results": {"notes": ["The basins leave out 4% of the cell, where the density is under 0.001 electrons per bohr³."]}, "run_times": {"this_property": ["Our DFT code, r²SCAN+rVV10 single point with Bader charges (12 atoms, 4×4×4 k-mesh): 17 s on 16 vCPUs (Intel Xeon)."]}}